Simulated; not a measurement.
{"formula": "Ca2CrO4", "space_group": "C2", "property": "band gap", "method": {"name": "HSE06, without phonons or spin–orbit coupling", "program": "dft", "known_error": "In our tests on 44 magnetic insulators of 3d metals, HSE06 missed the measured gap, mostly an edge of absorption, by 0.7 eV on average, and was usually too wide."}, "notes": ["Whether the gap is direct is left open, since the calculated cell is nearly 2 copies of a smaller one, whose bands it folds together.", "The remaining notes are on the crystal's structure and ground state.", "r²SCAN+U can choose the wrong magnetic order, or give one to a crystal that really has none.", "With a U, an order of the d orbitals can distort a crystal far more than it really does."], "caution": "The crystal's structure or ground state is in some doubt; see the notes after the results.", "values": {"band_gap_eV": 2.32, "gap_type": null, "least_direct_gap_eV": null, "sizes_of_the_largest_moments_within_atomic_spheres_μB": {"Cr": 1.63}}, "structure": {"cell": {"a": 7.364, "b": 24.084, "c": 7.39, "beta": 90.34}, "sites": [["Ca", "2a", 0, 0, 0], ["Ca", "2a", 0, 0.148, 0], ["Ca", "2a", 0, 0.5003, 0], ["Ca", "2a", 0, 0.6484, 0], ["Ca", "2b", 0, 0, 0.5], ["Ca", "2b", 0, 0.1478, 0.5], ["Ca", "2b", 0, 0.5003, 0.5], ["Ca", "2b", 0, 0.6481, 0.5], ["Ca", "4c", 0.2455, 0.25, 0.2508], ["Ca", "4c", 0.2455, 0.3982, 0.2506], ["Ca", "4c", 0.2476, 0.2501, 0.7494], ["Ca", "4c", 0.2476, 0.3982, 0.7498], ["Cr", "2a", 0, 0.3241, 0], ["Cr", "2a", 0, 0.8241, 0], ["Cr", "2b", 0, 0.3241, 0.5], ["Cr", "2b", 0, 0.8241, 0.5], ["Cr", "4c", 0.25, 0.0741, 0.2498], ["Cr", "4c", 0.2499, 0.5742, 0.2498], ["O", "2a", 0, 0.2432, 0], ["O", "2a", 0, 0.4051, 0], ["O", "2a", 0, 0.7439, 0], ["O", "2a", 0, 0.9044, 0], ["O", "2b", 0, 0.2416, 0.5], ["O", "2b", 0, 0.4066, 0.5], ["O", "2b", 0, 0.7441, 0.5], ["O", "2b", 0, 0.9041, 0.5], ["O", "4c", 0.0045, 0.0744, 0.2047], ["O", "4c", 0.0047, 0.574, 0.705], ["O", "4c", 0.0394, 0.3241, 0.7454], ["O", "4c", 0.0429, 0.8241, 0.2456], ["O", "4c", 0.2054, 0.0738, 0.5047], ["O", "4c", 0.2049, 0.5743, 0.0047], ["O", "4c", 0.2449, 0.3241, 0.0432], ["O", "4c", 0.2486, 0.6548, 0.2501], ["O", "4c", 0.2491, 0.6549, 0.75], ["O", "4c", 0.249, 0.8241, 0.5393], ["O", "4c", 0.2486, 0.9933, 0.249], ["O", "4c", 0.249, 0.9933, 0.7511]], "relaxed_in": "r²SCAN+U (U = 1 eV on Cr)", "starting_structure": "a calculated one from the Open Quantum Materials Database"}, "ground_state": {"method": "r²SCAN+U", "program": "dft", "energy_above_hull_meV_per_atom": 31, "band_gap_eV": 0.66, "magnetic_order": "ferrimagnetic", "kind_of_order_is_decided_in_this_method": false}, "notes_on_the_results": {"notes": ["The remaining notes are on the crystal's structure and ground state.", "The crystal's structure is within 0.1 Å of space group I4_1/acd.", "The crystal's relaxation began in space group I4_1/acd with 28 atoms in the primitive cell, and didn't keep that symmetry.", "The magnetic order is undecided, since the lowest states are too close to rank with confidence."]}, "run_times": {"this_property": ["HSE06 single point with band energies (56 atoms, 12 k-points, bands at 10 k-points, spin-polarised): 14 min on 32 vCPUs (Intel Xeon)."]}}